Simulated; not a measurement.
{"material": "amorphous Si₆₄Mg₂₇Ca₉ oxynitride with 23% N", "nominal_atomic_percent": {"Ca": 3.64, "Mg": 10.93, "N": 13.69, "O": 45.84, "Si": 25.9}, "how_its_cells_were_made": "The learned potential PET-MAD-S 1.6 cooled 6 melts of about 102 atoms (starting temperature 3700 to 4200 K) at 80 to 92 K/ps, with its pressure corrected to DFT's, to 45% of their starting temperature, and then to 300 K in a few ps. VASP, in r²SCAN+rVV10 without spin, then relaxed each glass's atoms and volume at 0 K. Springs kept the hot anions from pairing. So fast a quench leaves more disorder than a real glass has, and the composition may really crystallise or unmix.", "cell": "Number 1 of 6. One cell's values scatter about the glass's.", "atoms_in_the_cell": {"Ca": 4, "Mg": 11, "N": 14, "O": 46, "Si": 26}, "structure": {"method": "A learned potential's quench, last relaxed in r²SCAN+rVV10 by our DFT code.", "cubic_cell_side_angstrom": 10.691, "positions_angstrom": {"Ca": [[0.68, 5.83, 3.54], [0.28, 4.73, 6.97], [5.44, 9.77, 1.36], [5.32, 6.4, 10.01]], "Mg": [[6.15, 0.14, 8.81], [5.93, 6.31, 2.97], [10.46, 8.62, 8.69], [4.49, 1.2, 3.76], [1.69, 2.25, 2.1], [7.72, 10.39, 4.68], [8.23, 4.87, 1.14], [8.84, 0.78, 7.17], [1.83, 1.62, 5.11], [1.84, 5.05, 0.58], [7.85, 3.27, 8.92]], "N": [[4.13, 7.68, 5.36], [8.63, 1.6, 5.11], [8.4, 8.98, 5.95], [10.62, 8.04, 4.12], [2.97, 0.73, 1.08], [8.72, 6.89, 0.04], [7.15, 4.35, 5.9], [9.06, 6.53, 6.16], [8.48, 7.79, 8.48], [6.28, 5.46, 1.22], [4.79, 1.52, 9.51], [3.6, 10.05, 3.37], [0.83, 6.86, 1.07], [6.29, 6.86, 7.07]], "O": [[4.62, 4.05, 10.45], [9.46, 8.52, 1.85], [5.76, 9.81, 4.86], [7.69, 5.23, 8.79], [8.93, 2.89, 7.34], [1.66, 8.38, 9.57], [3.06, 2.61, 3.9], [2.96, 8.68, 1.2], [0.41, 2.0, 3.58], [3.07, 3.49, 8.54], [6.69, 0.67, 6.88], [0.96, 9.98, 2.33], [9.08, 3.67, 10.46], [7.51, 6.22, 3.94], [0.46, 3.14, 8.91], [4.43, 5.24, 6.53], [10.46, 5.94, 8.77], [10.51, 10.52, 7.81], [0.97, 10.63, 5.34], [2.12, 1.14, 9.13], [3.82, 9.85, 9.65], [9.37, 10.54, 3.42], [3.86, 7.61, 8.2], [9.56, 5.69, 2.23], [2.37, 9.68, 7.4], [6.27, 0.93, 2.87], [3.14, 6.42, 10.63], [8.67, 2.25, 2.52], [7.99, 1.02, 9.1], [5.19, 9.46, 7.28], [6.56, 8.86, 10.21], [5.37, 8.13, 2.9], [4.75, 3.38, 2.33], [9.21, 9.57, 10.14], [1.47, 2.58, 6.71], [10.16, 1.29, 10.65], [0.31, 8.33, 6.73], [5.74, 3.83, 8.15], [2.02, 5.66, 5.42], [4.22, 1.02, 5.76], [2.3, 4.55, 2.42], [0.93, 3.33, 0.7], [7.75, 0.4, 0.89], [6.73, 2.8, 0.89], [4.25, 5.3, 3.98], [9.4, 4.24, 4.96]], "Si": [[1.8, 2.47, 8.25], [3.38, 0.74, 10.11], [7.88, 7.64, 6.89], [10.47, 2.89, 10.38], [3.58, 6.0, 5.35], [2.56, 10.05, 2.04], [3.55, 4.0, 3.23], [2.11, 7.59, 0.33], [8.83, 0.45, 10.36], [4.55, 3.13, 9.09], [8.07, 8.34, 10.04], [10.36, 9.25, 3.01], [8.43, 3.12, 5.83], [0.88, 9.92, 6.72], [9.82, 8.03, 5.56], [8.23, 5.48, 5.09], [5.38, 0.05, 6.21], [6.02, 5.04, 6.97], [7.32, 1.63, 1.88], [9.59, 1.5, 3.71], [9.86, 7.01, 1.34], [4.56, 8.86, 4.09], [4.89, 7.87, 6.91], [2.94, 8.91, 8.66], [5.6, 3.99, 1.08], [8.94, 6.2, 9.12]]}}, "density": {"method": "The volume that VASP's r²SCAN+rVV10 gave after the learned potential's quench.", "known_error": "It was 4% from the measured density (root mean square) in 45 oxide glasses and dense films.", "g_per_cm3": 2.84}, "thermal_conductivity": {"method": "Calculated by the harmonic theory of Allen and Feldman, in r²SCAN+rVV10 without spin, by our plane-wave PAW DFT code. That relaxed the cell's atoms again at its volume, to 0.003 eV/Å, and found its force constants by perturbation theory, at 500 eV and Γ. They were interpolated to 4×4×4 wavevectors, with the long-ranged forces of the Born charges. A mode's diffusivity sums its couplings to the others by the heat flux, and we gave that sum's delta function a Gaussian's standard deviation of 1.4 meV, which is four spacings of the lower half of the modes. The modes have Bose–Einstein statistics, and the structure is frozen at every temperature. Anharmonicity, the long free paths of sound waves, any electrons' heat and a film's interfaces are left out.", "known_error": "It usually reads low, and it failed its check on films. For about 55 bulk oxide glasses at room temperature, it gave a median 0.8 of the measured value, and 0.65 to 1.1 for eight in ten. About a quarter of those were measured as diffusivities, which we multiplied by our own heat capacities. For 19 oxide and nitride films the median was 0.8 too, but that range was 0.5 to 1.6, and it predicted the changes between one laboratory's films no better than assuming none. In–Zn and In–Ga–Zn oxides read 0.45 to 0.75, and no oxide of Hf or Zr could be checked. Other temperatures are nearly unchecked, and the cold values can be much lower still, as Si₃N₄'s was at 100 K.", "cautions": ["Some of these results are doubtful; see the notes after them."], "at_300_k_w_per_m_k": 1.06, "along_x_y_and_z_at_300_k_w_per_m_k": [1.05, 1.06, 1.08], "by_temperature_w_per_m_k": {"100 K": 0.515, "150 K": 0.73, "200 K": 0.88, "250 K": 0.986, "300 K": 1.06, "400 K": 1.17, "500 K": 1.23, "600 K": 1.27}, "notes_on_the_results": {"cautions": ["In this cell, some interpolated modes away from Γ are imaginary, and are left out."]}}, "dielectric_response": {"method": "Perturbation theory in r²SCAN+rVV10 by our DFT code, on a shifted 2×2×2 mesh, with the ions' part from the harmonic modes at Γ. One soft mode can dominate that part in a cell.", "known_error": "These weren't themselves checked against measurements. In 356 oxide cells both constants were a median 2% above those of a method in VASP, whose static constant erred by about 25% against measured oxides. That one was 1.6 to 1.8 times too high for five of nine films with much La or Zr, and only 0.4 to 0.6 of the four highest measured constants, those of Nb₂O₅, SrTa₂O₆, LaLuO₃ and a bismuth borate.", "electronic_dielectric_constant": 2.91, "static_dielectric_constant": 10.3, "mean_born_charges_e": {"Ca": 2.42, "Mg": 2.08, "N": -2.13, "O": -1.8, "Si": 3.08}}, "run_times": ["r²SCAN+rVV10 relaxation, perturbation theory with a field and Allen–Feldman sums in our DFT code (101 atoms): 387 s on 16 vCPUs (AMD EPYC)."]}